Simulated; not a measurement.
{"formula": "Cu2MnV3(PO4)6", "space_group": "P1", "property": "magnetic ground state among collinear orders", "method": {"name": "r²SCAN+U (U = 1.7 eV on Mn and 1 eV on V)", "program": "dft", "known_error": "On oxides and halides with a U in our tests, it told rightly whether a magnet has a net moment or is an antiferromagnet in 158 of 184, missed measured ordered moments by 0.3 μB on average, and gave an order to 10 of 11 that really have none. Its competing phases and elements may have used any of our builds. Put on one zero, their energies agreed within 0.13 meV per atom in nine of ten, but about one magnetic run in fifty ended in another state."}, "notes": ["The moments are spins alone, and a site's is that within a sphere whose radius is about 0.4 of its atom's shortest bond.", "A label such as Cu2 counts that element's sites, in the structure's order.", "The polarisation is averaged over about 0.1 eV.", "r²SCAN binds monovalent Cu in oxides too weakly against divalent Cu and the metal, by about 0.1 eV for each Cu atom in our test against measurement. So it makes Cu₂O unstable against CuO and Cu, though the real one is stable.", "With a U, an order of the d orbitals can distort a crystal far more than it really does."], "caution": "Some of these results are doubtful; see the notes after them.", "values": {"magnetic_order": "ferrimagnetic", "kind_of_order_is_decided_in_this_method": false, "net_moment_μB_per_formula_unit": 6.0, "magnetisation_T": 0.16, "site_moments_μB": {"Cu2": -0.54, "Cu1": -0.47, "Mn": 3.3, "V1": 0.88, "V3": 0.85, "V2": 0.94, "O12": 0.04, "O9": -0.04, "O18": -0.04, "O17": -0.03}, "spin_polarisation_at_fermi_level_percent": 100, "whole_band_gap_of_the_insulating_spin_eV": 2.35, "list_of_orders": [{"order": "the ground state's order (spins opposed in all of the Cu1–V3 pairs at 2.92 Å, all of the Cu2–Mn pairs at 2.94 Å, none of the V2–V3 pairs at 4.45 Å and none of the Mn–V1 pairs at 4.47 Å)", "energy_meV_per_magnetic_atom": -10.8}, {"order": "spins opposed in all of the Cu1–V3 pairs at 2.92 Å, all of the Cu2–Mn pairs at 2.94 Å, none of the V2–V3 pairs at 4.45 Å and all of the Mn–V1 pairs at 4.47 Å", "energy_meV_per_magnetic_atom": -9.4}, {"order": "spins opposed in all of the Cu1–V3 pairs at 2.92 Å, all of the Cu2–Mn pairs at 2.94 Å, all of the V2–V3 pairs at 4.45 Å and all of the Mn–V1 pairs at 4.47 Å", "energy_meV_per_magnetic_atom": -9.0}, {"order": "Cu and Mn opposed to V (spins opposed in all of the Cu1–V3 pairs at 2.92 Å, none of the Cu2–Mn pairs at 2.94 Å, none of the V2–V3 pairs at 4.45 Å and all of the Mn–V1 pairs at 4.47 Å)", "energy_meV_per_magnetic_atom": -8.4}, {"order": "parallel spins", "energy_meV_per_magnetic_atom": 0}, {"order": "Cu and V opposed to Mn (spins opposed in none of the Cu1–V3 pairs at 2.92 Å, all of the Cu2–Mn pairs at 2.94 Å, none of the V2–V3 pairs at 4.45 Å and all of the Mn–V1 pairs at 4.47 Å)", "energy_meV_per_magnetic_atom": 0.1}]}, "structure": {"cell": {"a": 8.279, "b": 8.381, "c": 8.492, "alpha": 118.15, "beta": 91.58, "gamma": 118.88}, "sites": [["Cu", "1a", 0, 0, 0], ["Cu", "1a", 0.4953, 0.9894, 0.492], ["Mn", "1a", 0.3598, 0.2814, 0.6411], ["V", "1a", 0.1391, 0.7085, 0.8537], ["V", "1a", 0.6401, 0.7093, 0.3538], ["V", "1a", 0.8564, 0.2805, 0.1359], ["P", "1a", 0.0412, 0.7789, 0.241], ["P", "1a", 0.2501, 0.5012, 0.4611], ["P", "1a", 0.4491, 0.2072, 0.9605], ["P", "1a", 0.5492, 0.7874, 0.0356], ["P", "1a", 0.7457, 0.4825, 0.5303], ["P", "1a", 0.9549, 0.1996, 0.7419], ["O", "1a", 0.0536, 0.815, 0.0775], ["O", "1a", 0.0884, 0.3373, 0.2666], ["O", "1a", 0.1134, 0.1704, 0.6825], ["O", "1a", 0.1933, 0.6238, 0.6217], ["O", "1a", 0.2363, 0.9362, 0.3998], ["O", "1a", 0.249, 0.0222, 0.9381], ["O", "1a", 0.3055, 0.3669, 0.4901], ["O", "1a", 0.379, 0.8079, 0.9953], ["O", "1a", 0.4175, 0.6803, 0.4434], ["O", "1a", 0.4439, 0.1872, 0.771], ["O", "1a", 0.4907, 0.424, 0.1225], ["O", "1a", 0.5229, 0.5835, 0.8796], ["O", "1a", 0.5581, 0.8087, 0.2268], ["O", "1a", 0.5814, 0.2998, 0.5429], ["O", "1a", 0.6072, 0.1724, 0.9987], ["O", "1a", 0.6848, 0.6135, 0.4976], ["O", "1a", 0.7484, 0.982, 0.0676], ["O", "1a", 0.7561, 0.0231, 0.5771], ["O", "1a", 0.8114, 0.3744, 0.3714], ["O", "1a", 0.8808, 0.8053, 0.3072], ["O", "1a", 0.9107, 0.655, 0.7229], ["O", "1a", 0.9345, 0.168, 0.9084], ["O", "1a", 0.9846, 0.5456, 0.1629], ["O", "1a", 0.9974, 0.4233, 0.8034]], "relaxed_in": "r²SCAN+U (U = 1.7 eV on Mn and 1 eV on V)", "starting_structure": "a calculated one from the Materials Project"}, "ground_state": {"method": "r²SCAN+U", "program": "dft", "energy_above_hull_meV_per_atom": 39}, "notes_on_the_results": {"notes": ["By their coarse meshes of k-points, the list's energies can be several meV off.", "The crystal's relaxation began in space group R3 with 36 atoms in the primitive cell, and didn't keep that symmetry.", "The magnetic order is undecided, since the lowest states are too close to rank with confidence. One of them has opposed spins and no net moment, and the values are for another. Spins are opposed in all of the Cu1–V3 pairs at 2.91 Å and in all of the Cu2–V2 pairs at 2.92 Å.", "This is the lowest state found from 48 collinear starts. The list's distances and energies, per Cu or Mn or V atom, are from rougher runs with fewer k-points, on the structure relaxed from parallel spins. With the two compared states relaxed and with the full k-points, this state lies 12.3 meV per Cu or Mn or V atom below parallel spins. The list leaves out further states, from −9.0 up.", "The electrons with a U may settle in several states, and this is the lowest that a search found in this cell. The orbitals with a U have less symmetry than the starting structure, and the atoms were free to follow. A run that starts from free atoms' orbitals, with high parallel spins, ends instead in another metallic state. That lies 6 meV per atom above the lowest state that a search of the orbitals finds, with both on a starting guess that a learned potential had relaxed and DFT hadn't.", "The ground state's Fermi level lies about 0.1 eV above a gap of about 0.5 eV, with 1 electron between them for every 36 atoms. It is a half-metal, with its gap in the minority spin.", "The crystal comes out as a metal with its U, which suits insulators: a U favours moments, and an order of charges or orbitals that would open a gap can be missed."]}}